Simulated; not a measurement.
{"formula": "CaCuP", "space_group": "P6_3/mmc", "property": "point defect", "of": {"defect": "Cu vacancy"}, "method": {"name": "HSE06 supercell at one k-point, with the atoms held where r²SCAN left them after a search in PBEsol, and corrected for its size", "program": "VASP 6.6.1, with our DFT code for the band gap and the permittivities, and pydefect 0.10.1 for the correction", "known_error": "This sort of defect wasn't checked systematically, but donors' levels deeper than 0.1 eV were 0.3 eV from measured ones on average, and anion vacancies' 0.5 eV; those tests had no host whose gap r²SCAN closes."}, "notes": ["Charges from +1 to −1 were calculated, in a supercell of 48 atoms whose images lie 10.5 Å apart. There, at one mean-value k-point, away from Γ, VASP relaxed six defect structures with PBEsol, and then, with r²SCAN, the best at each charge that the defect held. A relaxation stops, often at its first step in the second functional, once it is predicted to gain under 4 meV more in the first or 8 meV in the second, and that gain is counted. One that runs out of steps may have up to 50 meV left. The size correction (after Kumagai and Oba) uses a static permittivity of 16.1 to 19.3 by axis, from our DFT code's perturbation theory with r²SCAN. That functional gives this crystal next to no gap, so the permittivity is a rough one, from a coarse k-mesh that avoids the points of high symmetry, and with the response to a field in HSE06.", "A shallow level's depth isn't the hybrid's own, since the model takes its mass and permittivity from the study in r²SCAN."], "caution": "Some of these results are doubtful; see the notes after them.", "structure": {"cell": {"a": 4.01, "c": 7.895}, "sites": [["Ca", "2a", 0, 0, 0], ["Cu", "2c", "1/3", "2/3", 0.25], ["P", "2d", "1/3", "2/3", 0.75]], "relaxed_in": "r²SCAN", "starting_structure": "a calculated one from the Materials Project"}, "values": {"host_band_gap_eV": 0.41, "stable_charges": [0, -1], "transition_levels": [{"charges": "0/-1", "above_valence_band_eV": 0.01, "below_conduction_band_eV": 0.4, "kind": "shallow acceptor"}]}, "ground_state": {"method": "r²SCAN", "program": "our DFT code", "energy_above_hull_meV_per_atom": 0, "magnetic_order": "none"}, "notes_on_the_results": {"notes": ["VASP then ran HSE06 on two of the defect's structures and on the perfect cell, with the atoms held. Those are the states that were stable in r²SCAN or might become so, and the hybrid hasn't tested any other charge. The valence-band top is the perfect cell's highest level, moved by r²SCAN's step from its k-point to the true top, and the gap of 0.4 eV is HSE06's by our DFT code.", "As the Fermi level rises through the gap, the defect's charge goes from 0 to −1. (0/−1) is shallow: no deeper state of its hole was found, and a hydrogen-like model with a calculated band mass of 0.23 free-electron masses binds it by roughly 0.011 eV. No positive state was found to be stable in the gap.", "Counting from the valence-band top, the study from r²SCAN's energies, in the same gap, has (0/−1) shallow, about 0.011 eV from the valence-band top by a hydrogen-like model.", "At a charge of −1, its 3 nearest P (at first 2.32 Å away) move about 0.05 Å outwards.", "In HSE06 some of the charge is in a band at a charge of 0, so that state is left out.", "These further numbers aren't settled. A state at a charge of 0 isn't counted, since some of the charge is in a band. If it is counted, then by HSE06's own states, at 0 and −1, (0/−1) lies 0.30 eV inside the valence band. The energy of so spread a hole depends on the cell. At its one k-point, the perfect crystal's highest filled level lies 0.62 eV below the valence-band top, and the hole gains up to 0.15 eV by exchange with itself.", "With so narrow a gap in r²SCAN the bands are far from parabolic, so the band mass is rough, and so is a shallow level's depth.", "In r²SCAN the crystal's bands meet or nearly do, so its step to the valence-band top is rough.", "The remaining notes are on the crystal's structure and ground state.", "The ground state's bands, in r²SCAN, touch or overlap only slightly, and that functional can close a real gap."]}, "run_times": {"this_property": ["Our DFT code, r²SCAN single point (6 atoms, 108 k-points): 5 s on 4 vCPUs (AMD EPYC).", "Our DFT code, HSE06 single point with band energies (6 atoms, 196 k-points, bands at 2 k-points): 32 s on 16 vCPUs (AMD EPYC).", "Our DFT code, r²SCAN single point with band energies (6 atoms, 196 k-points, bands at 4 k-points): 7 s on 4 vCPUs (AMD EPYC).", "Our DFT code, r²SCAN DFPT permittivity and Born charges with their ground state (6 atoms, 108 k-points): 2.4 min on 4 vCPUs (AMD EPYC).", "Our DFT code, HSE06 DFPT permittivity and Born charges with their ground state (6 atoms, 108 k-points): 12 min on 16 vCPUs (AMD EPYC).", "Our DFT code, r²SCAN DFPT Γ-point phonons with their ground state (6 atoms, 108 k-points): 7.9 min on 4 vCPUs (AMD EPYC).", "pydefect, finite-size charge corrections, 6 runs: 2 to 4 s each on 4 vCPUs (AMD EPYC), summing to 15 s.", "Its runs, timed or not, include those on the perfect crystal, and the semilocal search for the defect's structures."]}}